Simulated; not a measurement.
{"formula": "Ca4AsTe2Cl", "space_group": "P2/m", "property": "orbital make-up of the electronic states", "method": {"name": "r²SCAN+rVV10, with Löwdin's projections of the states", "program": "our DFT code", "known_error": "In our tests on 61 crystals, our DFT code and VASP agreed within 0.05 eV on a centre and 1 point on a share nine times in ten, but another choice of orbitals often changes a share by 10 to 60% of itself, and typically moves a centre by 0.1 eV, or by 0.3 for an early metal's d and 0.7 for a metal's p."}, "notes": ["Our DFT code projects the states on free atoms' orbitals, made orthogonal by Löwdin's method, and our own script averages over energy, so counts and shares are approximate.", "A shell's centre is the mean energy of the middle 80% of its filled states, over all its element's atoms, and its marks are the means around their 10% and 90% points. Its count includes its share of the bonds, so a formally empty shell has one too.", "Energies are from the valence-band top, and states are counted down to −17 eV. A shell may have gaps between its marks, so its centre is a mean and needn't be a level. Weight in a distant band can pull a mark far out, and the centre too.", "The shares of the highest filled and the lowest empty state are means over any states that are degenerate with them. Those within 0.3 eV can differ, since a flatter band nearby can outweigh that state.", "The rest of the states lies in shells that aren't named, such as most elements' outer s, or in no orbital, as between the atoms. Most metals' empty p shells aren't projected on, so their neighbours' counts and shares take in part of that weight.", "The empty d shell of Ca is projected on for the shares, and not for the counts.", "The d shell of Ca is wide enough to take in part of the neighbours' states, so its weight in the filled states can be too high.", "These states are calculated without spin–orbit coupling, which would split Te 5p.", "The remaining notes are on the crystal's structure and ground state.", "The gap in r²SCAN+rVV10 is typically 20 to 30% too narrow, by our tests.", "With spin–orbit coupling a gap in r²SCAN+rVV10 is usually too narrow, so it needn't be nearer the real one than the gap without."], "structure": {"cell": {"a": 7.45, "b": 4.362, "c": 7.508, "beta": 108.86}, "sites": [["Ca", "2m", 0.2357, 0, 0.7596], ["Ca", "2n", 0.2311, 0.5, 0.2278], ["As", "1a", 0, 0, 0], ["Te", "1f", 0, 0.5, 0.5], ["Te", "1g", 0.5, 0, 0.5], ["Cl", "1e", 0.5, 0.5, 0]], "relaxed_in": "r²SCAN+rVV10", "starting_structure": "a calculated one from the Alexandria database"}, "values": {"filled_shells": {"As 4s": {"electrons_per_atom": 1.8, "centre_eV": -9.22, "lower_mark_eV": -9.3, "upper_mark_eV": -8.9}, "As 4p": {"electrons_per_atom": 5.0, "centre_eV": -1.0, "lower_mark_eV": -2.1, "upper_mark_eV": -0.4}, "Te 5s": {"electrons_per_atom": 1.8, "centre_eV": -10.7, "lower_mark_eV": -11.1, "upper_mark_eV": -10.3}, "Te 5p": {"electrons_per_atom": 5.4, "centre_eV": -2.28, "lower_mark_eV": -3.3, "upper_mark_eV": -1.1}, "Cl 3p": {"electrons_per_atom": 5.8, "centre_eV": -5.63, "lower_mark_eV": -5.9, "upper_mark_eV": -5.3}}, "shares_within_0.3_eV_of_the_valence_band_top_percent": {"As 4p": 60, "Te 5p": 21, "Ca 3d": 16, "the rest": 2}, "shares_within_0.3_eV_of_the_conduction_band_bottom_percent": {"Ca 3d": 90, "Te 5p": 1, "As 4p": 1, "the rest": 8}, "shares_of_the_highest_filled_state_percent": {"As 4p": 62, "Te 5p": 27, "Ca 3d": 9, "Cl 3p": 1, "the rest": 2}, "shares_of_the_lowest_empty_state_percent": {"Ca 3d": 93, "the rest": 7}}, "ground_state": {"method": "r²SCAN+rVV10", "program": "our DFT code", "energy_above_hull_meV_per_atom": 47, "magnetic_order": "none"}, "run_times": {"this_property": ["Our DFT code, r²SCAN+rVV10 single point with density of states, 2 runs (8 atoms, 96 k-points, 832-point k-mesh for the density of states): 26 to 35 s each on 16 vCPUs (Intel Xeon).", "Of these, the runs added for the analysis of the shells (methods run: r²SCAN+rVV10) used 9.3 vCPU-minutes.", "Of these, the runs added for the analysis of the band edges (methods run: r²SCAN+rVV10) used 6.9 vCPU-minutes.", "A calculation may also rest on runs that weren't added for it."]}}